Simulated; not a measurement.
{"subject": "A step of wet etching: the Ti–O bond of Ti(OH)₃–OTi(OH)₃, attacked in water by HF₂⁻, with 6 further water molecules", "context": "The cluster is a free molecule that stands for one site of TiO₂, with no lattice to hold it. A metal starts with at most four neighbours here, fewer than it has in many solids, and so may react far more easily than its film. Its levels include its uptake of water, which is taken to be fast, so they aren't like for like with a nonmetal's. It can take up only the case's own few waters, which it shares with any second metal, so it may still have too few. The etchant is met in buffered and dilute HF. Clusters and etchants are crossed systematically, so this needn't be a workable etch, and one step's rate isn't a film's etch rate.", "cluster_smiles": "[OH][Ti]([OH])([OH])[O:2][Ti:1]([OH])([OH])[OH]", "etchant_smiles": "[F-:3].F", "numbered_atoms": "1 is the centre, 2 leaves it, and 3 or an atom like it attacks. Protons on N, O, S and halogens are free to move, so the names are of the starting forms.", "total_charge": -1, "method": {"search": "A learned potential (OrbMol-v2), with a correction for the solvent that we fitted to DFT, searched at random for the complexes, intermediates and saddles, with protons passing directly or by way of the other molecules. It kept only paths on which the named etchant breaks the named bond, though a water may bind the centre too, and which leave the cluster's other bonds whole. So an attack by another of the molecules, on another bond or on a capping group may be faster. It also left out structures with a further bridge to a metal, which can be much lower. Most of that search ran on a quicker network that we taught to copy the potential, which then refined the lowest. A second search tried more of the waters on each metal, and other ways of sharing them and their protons, at the minima and saddles of the likelier paths, and a third did so again at those that then seemed to decide the barrier. DFT converged those that seemed clearly lower, and ωB97M-V chose among them. B3LYP-D4 binds each of a metal's ligands about 10 kJ/mol more weakly than ωB97M-V. That, and its liking for H₃O⁺, were then allowed for in choosing those forms, the paths and the side wells. All structures are closed shells, so no path by way of radicals, or of the solid's own electrons and holes, was searched.", "structures_and_vibrations": "B3LYP-D4 in PySCF, in a C-PCM continuum of water with SMD's radii (but at least 2 Å for metals), then converged the lowest candidates, followed each saddle downhill to both its ends by relaxations in short steps, and gave the vibrations, by differences of its forces. Its basis is def2-SVP on H to F, and def2-TZVP on heavier atoms without the main groups' f functions, with diffuse functions on N, chalcogens and halogens. Every structure, vibration and energy here is from DFT or beyond. ", "energies": "Final energies are single points by PySCF, in the def2-TZVPD basis with density fitting, in SMD's continuum of water at 25 °C, with SMD18's radii for Br and I and at least 2 Å for each metal. Elements past Kr have def2's scalar-relativistic core potentials, and there is no other relativity, no spin–orbit coupling and no counterpoise correction. The second continuum is C-PCM, with 1.2 times the van der Waals radii (1.32 Å for H, and at least 2.4 Å for metals) and no surface tensions. The values in a vacuum are on the same structures. There most ions with two or more negative charges don't bind their last electrons, which only the basis holds in. CCSD(T) is a composite estimate of its basis limit in a vacuum, with ωB97M-V's solvation energy added: Hartree–Fock in quadruple zeta, MP2's correlation extrapolated from triple and quadruple zeta (both by PySCF), and Psi4's DLPNO-CCSD(T) less its local MP2 in triple zeta, with its normal cut-offs, but for a tight one on pairs and looser ones on triples. The bases are jun-cc-pV(n+d)Z for H, B to F and Al to Cl, cc-pwCVnZ for the d block, and aug-cc-pwCVnZ less its highest diffuse shell for the heavier p block, with core potentials from Cu on. The d block's outer cores and the heavier p block's d shells are correlated, and other cores are frozen. On 14 small reactions of ours, the local approximation was 0.014 eV (0.6% of their mean size) from canonical CCSD(T) on average, and at most 0.04 eV (3%), and bound every complex a little too weakly.", "charges_and_bond_orders": "Charges, Wiberg's bond orders (both in intrinsic atomic orbitals) and frontier levels are ωB97M-V's in SMD. Atoms are numbered by their lines in that point's own structure, and angles are in degrees.", "free_energies": "A free energy adds to each method's energy the zero-point and thermal terms of a rigid rotor and harmonic oscillator, with Grimme's free-rotor entropy for soft modes, at 1 mol/L. Each state is the lowest arrangement that was found for it, with no symmetry number or entropy of conformers, so values are for one bond. Changes of conformer and of hydrogen bonds, the moves of protons away from an intermediate's centre or within the reactants' and products' complexes, and a metal's uptake of water are all taken to be fast.", "barriers_and_rates": "The barrier is the largest rise in free energy along the path, from the separate reactants, their complex, or any intermediate that is reached before that rise's top. B3LYP-D4, with estimated thermal terms, judges which minima off the path are so reached. But where such a minimum seemed deep enough to raise the barrier, and its way in lay within about 30 kJ/mol of that top, ωB97M-V at 25 °C settles it for all methods. Every method's barrier is along the path that is lowest by ωB97M-V, which needn't be its own lowest. Rates are Eyring's, with no tunnelling or recrossing. The continuum is that of pure water at 25 °C at every temperature, which is a rough stand-in for a hot or concentrated bath, and its own entropy is counted in the energy. Bringing molecules together costs a gas's entropy here, so a barrier from the separate reactants probably grows too fast with temperature, by roughly 15 kJ/mol in 100 K, and these rates give no reliable activation energy."}, "known_errors": "These calculations missed their check against measurements, in every method. On 31 measured rates of molecules in water, ωB97M-V's barriers are 13 kJ/mol (17%) off on average, which is over a hundredfold in rate. It orders 49 of 53 clearly different pairs of molecules' rates rightly, but its differences are about as far off as the measured ones are large. Against 19 etch rates of Si, Ge and their compounds, each taken as one site's barrier, it's 27 kJ/mol (30%) off, and orders only 16 of 21 clear pairs rightly, so it doesn't predict selectivities. Its 22 activation energies are 30 kJ/mol (51%) too low on average. No molecule tested an oxidation, fluoride's attack on Si, or any bond of Si or Ge but Si–O, and nothing tested HfO₂, ZrO₂, a low-k film or any III–V compound but AlN. For metals, ωB97M-V's barriers are 15 kJ/mol (29%) too low on average for eight exchanges on dissolved Al and Ga. Against nine etch rates of metals' oxides they are 44 (54%) too low, and order only 8 of 14 clear pairs rightly. In our own tests, three new searches in place of the one, with an earlier and less thorough way of following them up, moved 102 barriers by 4 kJ/mol (6%) on average, 13 of them by over 10, and by at most 26. Converging and vibrating the structures again in a triple-zeta basis on every atom moved 21 smaller cases' barriers by 1.2 kJ/mol (1.4%) on average, and by at most 4. The forces leave out the grid's response. Adding it, on a finer grid, moved 34 structures' free energies by 0.3 kJ/mol on average (0.4% of a typical barrier), and by at most 3.", "separate_reactants": {"about": "The zero of every level is the cluster alone at 1 mol/L, and the etchant together with its waters at 1 mol/L, each in the continuum. Its metal has taken up no more water there, so the other levels include any that it then binds.", "cluster": {"centre": "Ti6", "centre's_charge": 1.53, "centre's_neighbours": [{"atoms": "Ti6–O5", "group": "O(Ti), which leaves", "length_ang": 1.803, "bond_order": 0.99, "charge": -0.75, "hydrogen_bonds_accepted": 0}, {"atoms": "Ti6–O7", "group": "OH", "length_ang": 1.813, "bond_order": 0.99, "charge": -0.79, "hydrogen_bonds_accepted": 0, "angle_from_the_leaving_atom": 113}, {"atoms": "Ti6–O8", "group": "OH", "length_ang": 1.843, "bond_order": 0.87, "charge": -0.8, "hydrogen_bonds_accepted": 1, "angle_from_the_leaving_atom": 102}, {"atoms": "Ti6–O9", "group": "OH", "length_ang": 1.822, "bond_order": 0.96, "charge": -0.8, "hydrogen_bonds_accepted": 0, "angle_from_the_leaving_atom": 112}], "highest_filled_eV": -11.124, "lowest_empty_eV": 0.459}, "etchant_with_its_waters": {"molecules": "HF₂⁻ + 6 H₂O", "highest_filled_eV": -11.17}}, "mechanism": "binding first: the metal takes a new group, beside its waters or in place of one, and the bond breaks afterwards", "lowest_path_found": [{"point": "the reactants' complex", "molecules": "Ti₂H₁₅O₁₁⁺ + 2 F⁻ + 2 H₂O", "free_energy_at_25_C_kJ_per_mol": {"ωB97M-V": -9.8, "PBE0-D3(BJ)": 7.6, "r²SCAN-D4": -12.0, "LC-ωPBE-D3(BJ)": -8.1, "ωB97M-V in C-PCM": -27.0}, "energy_without_thermal_terms_by_ωB97M-V_kJ_per_mol": -95.1, "centre": "Ti6", "centre's_charge": 1.46, "centre's_neighbours": [{"atoms": "Ti6–O5", "group": "O(Ti), which leaves", "length_ang": 1.948, "bond_order": 0.58, "charge": -0.68, "hydrogen_bonds_accepted": 0}, {"atoms": "Ti6–O7", "group": "OH", "length_ang": 1.894, "bond_order": 0.8, "charge": -0.82, "hydrogen_bonds_accepted": 1, "angle_from_the_leaving_atom": 94}, {"atoms": "Ti6–O8", "group": "OH", "length_ang": 1.871, "bond_order": 0.88, "charge": -0.82, "hydrogen_bonds_accepted": 0, "angle_from_the_leaving_atom": 157}, {"atoms": "Ti6–O9", "group": "OH", "length_ang": 1.802, "bond_order": 1.1, "charge": -0.76, "hydrogen_bonds_accepted": 0, "angle_from_the_leaving_atom": 97}, {"atoms": "Ti6–O16", "group": "OH₂", "length_ang": 2.231, "bond_order": 0.27, "charge": -0.73, "hydrogen_bonds_accepted": 0, "angle_from_the_leaving_atom": 78}, {"atoms": "Ti6–O17", "group": "OH₂", "length_ang": 2.249, "bond_order": 0.24, "charge": -0.75, "hydrogen_bonds_accepted": 0, "angle_from_the_leaving_atom": 81}], "imaginary_modes_counted_as_real_per_cm": ["38i"]}, {"point": "saddle 1", "what": "Between the two ends of its descents, Ti6–F11 forms.", "unstable_mode_per_cm": "106i", "that_mode_mostly_changes": ["Ti6–F11"], "free_energy_at_25_C_kJ_per_mol": {"ωB97M-V": -4.6, "PBE0-D3(BJ)": 3.3, "r²SCAN-D4": -12.7, "LC-ωPBE-D3(BJ)": -2.4, "ωB97M-V in C-PCM": -14.1}, "energy_without_thermal_terms_by_ωB97M-V_kJ_per_mol": -89.9, "centre": "Ti6", "centre's_charge": 1.5, "centre's_neighbours": [{"atoms": "Ti6–O5", "group": "O(Ti), which leaves", "length_ang": 1.796, "bond_order": 1.0, "charge": -0.73, "hydrogen_bonds_accepted": 0}, {"atoms": "Ti6–O7", "group": "OH", "length_ang": 1.863, "bond_order": 0.82, "charge": -0.83, "hydrogen_bonds_accepted": 1, "angle_from_the_leaving_atom": 109}, {"atoms": "Ti6–O8", "group": "OH", "length_ang": 1.844, "bond_order": 0.91, "charge": -0.77, "hydrogen_bonds_accepted": 1, "angle_from_the_leaving_atom": 104}, {"atoms": "Ti6–O9", "group": "OH", "length_ang": 1.808, "bond_order": 1.02, "charge": -0.8, "hydrogen_bonds_accepted": 0, "angle_from_the_leaving_atom": 115}, {"atoms": "Ti6–F11", "group": "F", "length_ang": 2.769, "bond_order": 0.08, "charge": -0.66, "hydrogen_bonds_accepted": 3, "angle_from_the_leaving_atom": 80}]}, {"point": "intermediate 1", "what": "an intermediate with the bond whole, and a new group other than water on the metal", "molecules": "Ti₂H₁₁O₉F + F⁻ + 4 H₂O", "free_energy_at_25_C_kJ_per_mol": {"ωB97M-V": -34.5, "PBE0-D3(BJ)": -19.0, "r²SCAN-D4": -35.6, "LC-ωPBE-D3(BJ)": -31.3, "ωB97M-V in C-PCM": -40.1}, "energy_without_thermal_terms_by_ωB97M-V_kJ_per_mol": -132.0, "centre": "Ti6", "centre's_charge": 1.42, "centre's_neighbours": [{"atoms": "Ti6–O5", "group": "O(Ti), which leaves", "length_ang": 1.885, "bond_order": 0.76, "charge": -0.77, "hydrogen_bonds_accepted": 0}, {"atoms": "Ti6–O7", "group": "OH₂", "length_ang": 2.146, "bond_order": 0.33, "charge": -0.75, "hydrogen_bonds_accepted": 0, "angle_from_the_leaving_atom": 88}, {"atoms": "Ti6–O8", "group": "OH₂", "length_ang": 2.203, "bond_order": 0.29, "charge": -0.73, "hydrogen_bonds_accepted": 0, "angle_from_the_leaving_atom": 160}, {"atoms": "Ti6–O9", "group": "O", "length_ang": 1.672, "bond_order": 1.74, "charge": -0.72, "hydrogen_bonds_accepted": 1, "angle_from_the_leaving_atom": 104}, {"atoms": "Ti6–F11", "group": "F", "length_ang": 1.869, "bond_order": 0.65, "charge": -0.59, "hydrogen_bonds_accepted": 0, "angle_from_the_leaving_atom": 98}, {"atoms": "Ti6–O13", "group": "OH₂", "length_ang": 2.54, "bond_order": 0.14, "charge": -0.79, "hydrogen_bonds_accepted": 0, "angle_from_the_leaving_atom": 83}]}, {"point": "saddle 2", "what": "Between the two ends of its descents, Ti6–F10 forms.", "unstable_mode_per_cm": "63i", "that_mode_mostly_changes": ["Ti6–F10"], "free_energy_at_25_C_kJ_per_mol": {"ωB97M-V": -15.0, "PBE0-D3(BJ)": -13.5, "r²SCAN-D4": -20.5, "LC-ωPBE-D3(BJ)": -20.3, "ωB97M-V in C-PCM": -19.0}, "energy_without_thermal_terms_by_ωB97M-V_kJ_per_mol": -108.9, "centre": "Ti6", "centre's_charge": 1.43, "centre's_neighbours": [{"atoms": "Ti6–O5", "group": "O(Ti), which leaves", "length_ang": 1.893, "bond_order": 0.7, "charge": -0.74, "hydrogen_bonds_accepted": 0}, {"atoms": "Ti6–O7", "group": "OH₂", "length_ang": 2.136, "bond_order": 0.33, "charge": -0.72, "hydrogen_bonds_accepted": 1, "angle_from_the_leaving_atom": 88}, {"atoms": "Ti6–O8", "group": "OH₂", "length_ang": 2.109, "bond_order": 0.36, "charge": -0.74, "hydrogen_bonds_accepted": 0, "angle_from_the_leaving_atom": 151}, {"atoms": "Ti6–O9", "group": "O", "length_ang": 1.662, "bond_order": 1.79, "charge": -0.71, "hydrogen_bonds_accepted": 1, "angle_from_the_leaving_atom": 104}, {"atoms": "Ti6–F10", "group": "F", "length_ang": 3.03, "bond_order": 0.05, "charge": -0.67, "hydrogen_bonds_accepted": 3, "angle_from_the_leaving_atom": 72}, {"atoms": "Ti6–F11", "group": "F", "length_ang": 1.864, "bond_order": 0.66, "charge": -0.58, "hydrogen_bonds_accepted": 0, "angle_from_the_leaving_atom": 95}]}, {"point": "intermediate 2", "what": "an intermediate with the bond whole, and a new group other than water on the metal", "molecules": "Ti₂H₉O₈F₂⁻ + 5 H₂O", "free_energy_at_25_C_kJ_per_mol": {"ωB97M-V": -58.9, "PBE0-D3(BJ)": -40.4, "r²SCAN-D4": -56.1, "LC-ωPBE-D3(BJ)": -56.4, "ωB97M-V in C-PCM": -66.1}, "energy_without_thermal_terms_by_ωB97M-V_kJ_per_mol": -146.8, "centre": "Ti6", "centre's_charge": 1.44, "centre's_neighbours": [{"atoms": "Ti6–O5", "group": "O(Ti), which leaves", "length_ang": 1.943, "bond_order": 0.6, "charge": -0.76, "hydrogen_bonds_accepted": 0}, {"atoms": "Ti6–O7", "group": "OH₂", "length_ang": 2.169, "bond_order": 0.31, "charge": -0.73, "hydrogen_bonds_accepted": 0, "angle_from_the_leaving_atom": 84}, {"atoms": "Ti6–O8", "group": "OH₂", "length_ang": 2.592, "bond_order": 0.12, "charge": -0.79, "hydrogen_bonds_accepted": 0, "angle_from_the_leaving_atom": 78}, {"atoms": "Ti6–O9", "group": "O", "length_ang": 1.672, "bond_order": 1.75, "charge": -0.73, "hydrogen_bonds_accepted": 1, "angle_from_the_leaving_atom": 102}, {"atoms": "Ti6–F10", "group": "F", "length_ang": 1.889, "bond_order": 0.6, "charge": -0.62, "hydrogen_bonds_accepted": 0, "angle_from_the_leaving_atom": 154}, {"atoms": "Ti6–F11", "group": "F", "length_ang": 1.926, "bond_order": 0.52, "charge": -0.58, "hydrogen_bonds_accepted": 2, "angle_from_the_leaving_atom": 92}], "imaginary_modes_counted_as_real_per_cm": ["29i"]}, {"point": "saddle 3", "what": "Between the two ends of its descents, Ti6–O5 breaks.", "unstable_mode_per_cm": "45i", "that_mode_mostly_changes": ["O5–Ti6"], "free_energy_at_25_C_kJ_per_mol": {"ωB97M-V": -25.7, "PBE0-D3(BJ)": -2.1, "r²SCAN-D4": -18.7, "LC-ωPBE-D3(BJ)": -27.5, "ωB97M-V in C-PCM": -25.2}, "energy_without_thermal_terms_by_ωB97M-V_kJ_per_mol": -116.6, "centre": "Ti6", "centre's_charge": 1.44, "centre's_neighbours": [{"atoms": "Ti6–O5", "group": "O(Ti), which leaves", "length_ang": 3.068, "bond_order": 0.05, "charge": -0.68, "hydrogen_bonds_accepted": 1}, {"atoms": "Ti6–O7", "group": "O", "length_ang": 1.654, "bond_order": 1.86, "charge": -0.74, "hydrogen_bonds_accepted": 0, "angle_from_the_leaving_atom": 175}, {"atoms": "Ti6–O8", "group": "OH", "length_ang": 1.946, "bond_order": 0.62, "charge": -0.86, "hydrogen_bonds_accepted": 1, "angle_from_the_leaving_atom": 74}, {"atoms": "Ti6–O9", "group": "OH₂", "length_ang": 2.171, "bond_order": 0.3, "charge": -0.74, "hydrogen_bonds_accepted": 0, "angle_from_the_leaving_atom": 80}, {"atoms": "Ti6–F10", "group": "F", "length_ang": 1.908, "bond_order": 0.56, "charge": -0.6, "hydrogen_bonds_accepted": 1, "angle_from_the_leaving_atom": 83}, {"atoms": "Ti6–F11", "group": "F", "length_ang": 1.915, "bond_order": 0.53, "charge": -0.6, "hydrogen_bonds_accepted": 1, "angle_from_the_leaving_atom": 72}]}, {"point": "the products' complex", "molecules": "TiH₄O₃F₂ + TiH₃O₄⁻ + 6 H₂O", "free_energy_at_25_C_kJ_per_mol": {"ωB97M-V": -26.4, "PBE0-D3(BJ)": -22.5, "r²SCAN-D4": -25.2, "LC-ωPBE-D3(BJ)": -33.8, "ωB97M-V in C-PCM": -27.8}, "energy_without_thermal_terms_by_ωB97M-V_kJ_per_mol": -118.5, "centre": "Ti6", "centre's_charge": 1.47, "centre's_neighbours": [{"atoms": "Ti6–O5", "group": "OH(Ti), which leaves", "length_ang": 3.582, "bond_order": 0, "charge": -0.83, "hydrogen_bonds_accepted": 1}, {"atoms": "Ti6–O7", "group": "O", "length_ang": 1.645, "bond_order": 1.9, "charge": -0.71, "hydrogen_bonds_accepted": 0}, {"atoms": "Ti6–O8", "group": "OH₂", "length_ang": 2.082, "bond_order": 0.37, "charge": -0.74, "hydrogen_bonds_accepted": 0}, {"atoms": "Ti6–O9", "group": "OH₂", "length_ang": 2.064, "bond_order": 0.4, "charge": -0.74, "hydrogen_bonds_accepted": 0}, {"atoms": "Ti6–F10", "group": "F", "length_ang": 1.891, "bond_order": 0.58, "charge": -0.58, "hydrogen_bonds_accepted": 1}, {"atoms": "Ti6–F11", "group": "F", "length_ang": 1.884, "bond_order": 0.59, "charge": -0.58, "hydrogen_bonds_accepted": 1}]}], "barrier": {"at_25_C_kJ_per_mol": {"ωB97M-V": 33.1, "PBE0-D3(BJ)": 38.3, "r²SCAN-D4": 37.4, "LC-ωPBE-D3(BJ)": 29.0, "ωB97M-V in C-PCM": 40.8}, "range_over_the_methods_kJ_per_mol": 11.8, "that_range_as_percent_of_ωB97M-V's_barrier": 36, "by_ωB97M-V_it_runs": "from intermediate 2 to saddle 3", "its_parts_by_ωB97M-V_kJ_per_mol": {"energy_in_a_vacuum": 129.4, "the_continuum": -99.1, "zero_point_energy": -0.1, "thermal_enthalpy": -2.9, "minus_T_times_entropy": 5.9}, "the_same_rise_by_the_structures'_B3LYP-D4_kJ_per_mol": 40.2}, "rates": [{"celsius": 25, "barrier_by_ωB97M-V_kJ_per_mol": 33.1, "log10_of_the_rate_per_second_with_1_mol_per_L_of_etchant": {"ωB97M-V": 7.0, "PBE0-D3(BJ)": 6.1, "r²SCAN-D4": 6.2, "LC-ωPBE-D3(BJ)": 7.7, "ωB97M-V in C-PCM": 5.6}}, {"celsius": 80, "barrier_by_ωB97M-V_kJ_per_mol": 34.2, "log10_of_the_rate_per_second_with_1_mol_per_L_of_etchant": {"ωB97M-V": 7.8, "PBE0-D3(BJ)": 7.0, "r²SCAN-D4": 7.2, "LC-ωPBE-D3(BJ)": 8.4, "ωB97M-V in C-PCM": 6.7}}], "ways_into_side_wells": [{"from": "intermediate 2", "to": "an intermediate with the bond whole, and a new group other than water on the metal", "point": "saddle 4", "what": "Between the two ends of its descents, H23 moves from O15 to O5.", "unstable_mode_per_cm": "651i", "that_mode_mostly_changes": ["O5–H23", "O15–H23"], "free_energy_at_25_C_kJ_per_mol": {"ωB97M-V": -9.5, "PBE0-D3(BJ)": -16.6, "r²SCAN-D4": -20.6, "LC-ωPBE-D3(BJ)": -19.4, "ωB97M-V in C-PCM": -10.0}, "energy_without_thermal_terms_by_ωB97M-V_kJ_per_mol": -100.0, "centre": "Ti6", "centre's_charge": 1.47, "centre's_neighbours": [{"atoms": "Ti6–O5", "group": "O(Ti), which leaves", "length_ang": 1.946, "bond_order": 0.59, "charge": -0.84, "hydrogen_bonds_accepted": 1}, {"atoms": "Ti6–O8", "group": "OH₂", "length_ang": 2.15, "bond_order": 0.32, "charge": -0.75, "hydrogen_bonds_accepted": 0, "angle_from_the_leaving_atom": 86}, {"atoms": "Ti6–O9", "group": "O", "length_ang": 1.676, "bond_order": 1.7, "charge": -0.76, "hydrogen_bonds_accepted": 1, "angle_from_the_leaving_atom": 108}, {"atoms": "Ti6–F10", "group": "F", "length_ang": 1.879, "bond_order": 0.61, "charge": -0.61, "hydrogen_bonds_accepted": 0, "angle_from_the_leaving_atom": 139}, {"atoms": "Ti6–F11", "group": "F", "length_ang": 1.883, "bond_order": 0.62, "charge": -0.61, "hydrogen_bonds_accepted": 0, "angle_from_the_leaving_atom": 91}], "other_changing_bonds": [{"atoms": "O5–H23", "length_ang": 1.268, "bond_order": 0.36}, {"atoms": "O15–H23", "length_ang": 1.159, "bond_order": 0.47}]}], "net_reaction": {"about": "That bond's reaction with the neutral reagent, between separate molecules in the continuum with no explicit water, each at 1 mol/L but for water, which is pure. Against eight measured equilibria, ωB97M-V's net reactions are 28 kJ/mol (109%) too favourable for the four in which HF replaces a borate's OH, and 6 (47%) off on average for the rest. Against the NBS tables (Wagman et al., J. Phys. Chem. Ref. Data 11, Suppl. 2, 1982), ωB97M-V in SMD hydrates a lone HF 14 kJ/mol (43%) too weakly, and a water 4 kJ/mol (16%) too strongly, which by itself makes the side with HF too high.", "smiles": "F + [OH][Ti]([OH])([OH])[O][Ti]([OH])([OH])[OH] >> [OH][Ti]([OH])([OH])[F] + [OH][Ti]([OH])([OH])[OH]", "free_energy_at_25_C_kJ_per_mol": {"ωB97M-V": -37.7, "PBE0-D3(BJ)": -33.2, "r²SCAN-D4": -36.6, "LC-ωPBE-D3(BJ)": -39.4, "CCSD(T)": -19.1, "ωB97M-V in C-PCM": -35.1}, "energy_without_thermal_terms_by_ωB97M-V_kJ_per_mol": -18.0}, "other_saddles_or_held_points": {"about": "These are the structures' own B3LYP-D4 energies, with no thermal terms, above the reactants' complex. None is on the paths above.", "list": [{"between": ["the products' complex", "an intermediate with the bond whole, and a new group other than water on the metal"], "is_a_saddle": false, "energy_kJ_per_mol": -43.3, "changing_bonds_ang": ["O–Ti 3.64"]}, {"between": ["intermediate 1", "an intermediate with the bond whole, and a new group other than water on the metal"], "is_a_saddle": true, "energy_kJ_per_mol": -19.4, "changing_bonds_ang": ["O–H 1.22", "O–H 1.20"]}, {"between": ["an intermediate with the bond whole, and a new group other than water on the metal", "an intermediate with the bond whole, and a new group other than water on the metal"], "is_a_saddle": true, "energy_kJ_per_mol": -11.6, "changing_bonds_ang": ["Ti–F 3.08"]}, {"between": ["the products' complex", "an intermediate with the bond whole, and a new group other than water on the metal"], "is_a_saddle": true, "energy_kJ_per_mol": 2.5, "changing_bonds_ang": ["O–Ti 2.93"]}]}, "starts_in_the_search": 27812, "series": ["M(OH)₃–OM(OH)₃, in which what changes is the element M", "Ti(OH)₃–OTi(OH)₃ with each etchant"], "structures_ang": {"the separate cluster": ["O -1.790 0.089 1.139", "Ti -1.067 1.429 0.166", "O -0.587 2.858 1.194", "O -2.197 2.038 -1.131", "O 0.405 0.627 -0.563", "Ti 1.207 -0.985 -0.468", "O 2.856 -0.917 0.282", "O 0.030 -1.947 0.574", "O 1.415 -1.752 -2.107", "H -1.312 -0.775 1.121", "H -0.229 2.789 2.094", "H -2.827 1.477 -1.610", "H 3.134 -0.312 0.989", "H 0.258 -2.747 1.076", "H 0.703 -1.872 -2.757"], "the reactants' complex": ["O -0.522 2.239 1.256", "Ti -0.749 1.115 -0.251", "O -1.739 2.885 -1.173", "O -2.447 0.368 0.127", "O 0.132 -0.278 0.274", "Ti 0.485 -2.180 0.506", "O 2.364 -1.961 0.429", "O 0.312 -3.880 1.268", "O 0.299 -2.655 -1.222", "F 0.896 -1.052 -3.132", "F -1.633 2.472 -3.614", "O 2.739 -0.006 -1.586", "O -0.854 0.524 -2.241", "O 1.118 2.035 -1.020", "O 0.311 0.986 3.456", "O -1.697 -2.061 0.960", "O 0.684 -1.531 2.650", "H -0.190 -4.069 2.074", "H 1.788 1.310 -1.214", "H -3.266 0.879 0.056", "H 2.781 -1.732 1.275", "H -2.239 -2.796 0.638", "H 0.521 -2.057 -2.000", "H -1.737 2.848 -2.196", "H 2.696 -0.635 -0.829", "H 2.118 -0.411 -2.249", "H -0.144 -0.081 -2.633", "H -1.117 1.230 -2.918", "H 1.532 2.606 -0.354", "H -0.893 3.131 1.306", "H 0.016 1.517 2.664", "H 1.153 1.381 3.730", "H -1.374 3.747 -0.923", "H -2.128 -1.219 0.646", "H 0.247 -2.084 3.313", "H 0.537 -0.583 2.930"], "saddle 1": ["O 2.519 0.570 -2.071", "Ti 1.685 0.766 -0.478", "O -1.397 3.093 1.349", "O 3.182 1.050 0.563", "O 1.258 -1.001 -0.154", "Ti -0.024 -2.236 -0.393", "O -1.614 -1.365 -0.825", "O 0.448 -3.047 -1.980", "O -0.087 -3.536 0.861", "F -0.908 3.408 -1.215", "F -1.089 -0.839 1.748", "O 0.492 1.144 1.312", "O -3.079 0.917 1.844", "O -0.227 0.969 -1.494", "O 1.800 -1.434 -3.735", "O -0.550 -2.729 3.412", "O 1.490 2.896 -0.693", "H -2.372 0.223 1.827", "H -2.094 2.406 1.462", "H 3.071 1.269 1.501", "H -2.016 -1.059 0.011", "H 0.143 -3.937 -2.222", "H -0.226 -3.394 1.834", "H 1.836 3.411 0.052", "H -0.114 1.931 1.341", "H -0.092 0.360 1.521", "H -0.828 -1.925 2.893", "H -3.678 0.681 1.120", "H -0.885 0.264 -1.299", "H -0.672 1.864 -1.426", "H 2.565 -1.915 -4.083", "H 1.332 -2.079 -3.151", "H 2.282 -0.148 -2.719", "H -1.338 3.266 0.375", "H 0.554 3.240 -0.890", "H -1.365 -3.082 3.800"], "intermediate 1": ["O -0.017 -0.798 -2.994", "Ti 1.503 0.143 -2.346", "O 2.477 1.396 -3.319", "O 2.653 -1.271 -2.602", "O 1.578 0.322 -0.570", "Ti 1.193 -0.089 1.229", "O -0.740 -0.776 0.597", "O 0.185 -0.090 3.188", "O 1.844 -1.614 1.443", "F -1.893 1.222 -0.606", "F 2.461 1.036 2.018", "O -3.661 1.295 1.347", "O -0.075 2.110 1.137", "O -0.077 1.806 -2.350", "O -1.819 1.662 3.296", "O 2.265 -3.200 -0.653", "O -0.458 -2.782 -1.174", "H -0.834 -0.296 -3.134", "H 2.119 2.262 -3.566", "H 2.630 -2.015 -1.955", "H -1.239 -0.078 0.089", "H -0.115 -0.974 3.452", "H -0.663 -1.562 -0.015", "H -2.197 2.037 4.106", "H -3.052 1.259 0.563", "H -4.096 0.429 1.370", "H -0.578 2.232 1.965", "H -0.774 1.939 0.464", "H -0.817 1.601 -1.707", "H 0.284 2.658 -2.061", "H -0.602 0.512 3.298", "H -2.574 1.508 2.666", "H 2.191 -2.664 0.185", "H 2.788 -3.985 -0.433", "H 0.455 -3.104 -1.012", "H -0.346 -2.133 -1.914"], "saddle 2": ["O 0.062 -0.413 -2.853", "Ti 1.639 0.238 -2.050", "O 2.046 1.910 -2.645", "O 3.023 -0.934 -2.332", "O 1.284 0.289 -0.337", "Ti 0.611 -0.108 1.387", "O -1.030 -1.097 0.442", "O -0.816 0.158 2.917", "O 1.424 -1.487 1.830", "F -0.849 2.331 0.338", "F 1.507 1.285 2.243", "O -2.713 -1.746 2.535", "O -1.732 2.622 2.706", "O 0.886 3.725 -0.988", "O -2.024 0.662 -1.248", "O 2.489 -2.822 -0.331", "O -0.113 -2.811 -1.375", "H -0.041 -0.405 -3.818", "H 1.659 2.653 -2.103", "H 3.033 -1.676 -1.683", "H -1.530 -0.467 -0.165", "H -1.555 -0.501 2.942", "H -0.699 -1.816 -0.176", "H -1.364 0.400 -1.926", "H -2.499 -2.595 2.951", "H -2.237 -1.753 1.675", "H -1.439 2.596 1.744", "H -2.698 2.697 2.683", "H 0.208 3.201 -0.472", "H 0.385 4.428 -1.428", "H -1.229 1.073 2.944", "H -1.583 1.381 -0.713", "H 2.193 -2.372 0.500", "H 2.958 -3.622 -0.049", "H 0.824 -2.927 -1.095", "H -0.082 -2.097 -2.050"], "intermediate 2": ["O 3.434 -0.352 0.847", "Ti 0.401 -0.405 -1.562", "O -0.683 -0.369 -3.065", "O 0.585 -2.318 -1.346", "O -0.421 -0.211 -0.029", "Ti -0.607 -0.333 1.901", "O -2.165 -1.772 1.445", "O 0.834 -2.422 1.378", "O -1.618 0.956 2.233", "F -0.563 -1.239 3.558", "F 1.121 0.468 2.184", "O 0.526 1.771 -1.797", "O 1.442 2.670 0.614", "O -1.953 2.799 -1.559", "O -1.274 3.353 1.008", "O -1.850 -3.256 -0.725", "O 2.293 -0.230 -1.679", "H 2.664 -0.126 1.403", "H -1.608 -0.660 -3.024", "H -0.931 -3.003 -1.013", "H -2.362 -2.367 2.185", "H 0.373 -3.207 1.708", "H -2.049 -2.357 0.636", "H -1.468 2.504 1.482", "H 0.951 2.156 -0.989", "H -0.385 2.170 -1.817", "H 2.282 3.123 0.776", "H 1.427 1.896 1.220", "H -2.132 3.627 -2.029", "H -1.793 3.063 -0.613", "H 0.818 -2.508 0.394", "H -0.302 3.317 0.889", "H -1.804 -4.201 -0.515", "H 1.129 -2.807 -1.982", "H 3.066 -0.332 -0.067", "H 2.624 0.601 -2.053"], "saddle 3": ["O -1.045 1.190 1.241", "Ti -0.903 -0.723 0.280", "O -0.580 -1.243 2.375", "O -1.253 -2.571 -0.020", "O 0.682 -0.579 -0.207", "Ti 1.699 2.108 -1.282", "O 2.104 3.590 -1.897", "O 1.051 2.447 0.521", "O -0.382 2.215 -1.890", "F 3.381 1.465 -0.652", "F 1.756 0.848 -2.723", "O 3.004 -0.543 1.139", "O -3.273 -0.741 1.137", "O -0.318 -0.742 -3.514", "O -0.146 -3.344 -2.436", "O 1.539 0.010 3.346", "O -1.745 0.068 -1.280", "H -1.131 1.199 2.205", "H -3.337 -1.257 1.956", "H -2.150 -2.893 0.158", "H -0.940 -0.493 -2.792", "H -0.211 1.743 1.008", "H -0.955 1.415 -1.664", "H -0.130 -2.470 -2.886", "H -0.463 -2.197 2.507", "H 3.366 0.221 0.645", "H 0.215 -0.798 2.799", "H -3.548 0.154 1.390", "H -0.835 2.979 -1.502", "H 0.480 -0.212 -3.303", "H 1.049 3.373 0.806", "H -0.551 -3.137 -1.561", "H 2.185 -0.137 2.603", "H 1.941 -0.401 4.125", "H 2.155 -0.696 0.650", "H -2.710 0.151 -1.284"], "the products' complex": ["O -1.620 -0.059 1.275", "Ti -0.959 -1.683 0.491", "O -0.670 -2.747 1.757", "O -2.221 -2.301 -0.751", "O 0.614 -1.326 -0.446", "Ti 0.795 2.167 -1.224", "O 0.766 3.810 -1.267", "O 0.265 1.739 0.743", "O -1.164 1.661 -1.628", "F 2.554 1.714 -0.696", "F 1.140 1.578 -2.980", "O 3.170 -0.634 0.419", "O -3.168 1.822 0.110", "O 1.920 0.672 2.526", "O 0.864 -1.164 -3.144", "O 0.373 -1.231 3.816", "O -1.835 -0.572 -2.875", "H -1.704 -0.048 2.241", "H -1.907 1.844 -0.986", "H -2.693 -3.146 -0.718", "H 1.369 0.006 3.005", "H 0.958 1.414 1.396", "H -1.408 0.804 -2.101", "H 0.818 -1.282 -2.160", "H 4.039 -1.017 0.228", "H 3.115 0.204 -0.092", "H -3.171 2.605 0.681", "H -2.721 1.114 0.641", "H -0.930 -0.866 -3.133", "H 2.495 0.137 1.938", "H -0.504 1.120 0.899", "H 1.081 -0.216 -3.240", "H 0.897 -1.790 4.408", "H 0.022 -1.843 3.122", "H 1.520 -1.265 -0.074", "H -2.100 -1.222 -2.182"], "saddle 4": ["O -3.070 0.498 1.102", "Ti -1.264 0.983 1.213", "O -1.076 2.552 1.788", "O -0.375 -0.242 2.378", "O -0.498 0.824 -0.497", "Ti 0.994 1.698 -1.389", "O 1.484 3.327 2.258", "O 2.225 0.222 -0.427", "O 1.141 1.029 -2.918", "F 2.462 2.785 -0.950", "F -0.042 3.243 -1.682", "O -0.562 -2.686 1.122", "O 1.346 -2.319 -0.886", "O -2.924 -2.008 -0.091", "O -1.800 -0.598 -1.971", "O 2.254 0.662 2.197", "O 0.333 -1.489 -3.268", "H -3.812 1.074 1.340", "H 0.526 3.112 2.106", "H -0.519 -0.194 3.336", "H 1.514 3.749 3.130", "H 1.923 -0.714 -0.547", "H -1.175 0.090 -1.279", "H -1.132 -1.089 -2.525", "H 0.106 -2.605 0.405", "H -0.458 -1.857 1.648", "H 1.010 -2.181 -1.805", "H 2.052 -2.979 -0.957", "H -2.105 -2.332 0.369", "H -3.161 -1.188 0.401", "H 2.302 0.370 0.561", "H -2.253 -1.249 -1.338", "H 1.363 0.264 2.344", "H 2.082 1.632 2.268", "H 0.700 -0.559 -3.267", "H 0.408 -1.827 -4.172"]}, "run_times": ["search by a learned potential (OrbMol-v2) plus a model of solvation, 3 runs (36 atoms): 1,122 to 1,248 s each on 32 vCPUs (AMD EPYC).", "convergence of saddles, with the descents to their ends, by B3LYP-D4 in C-PCM water, in PySCF, 25 runs (36 atoms): 264 to 6,449 s each on 16 vCPUs (AMD EPYC, Intel Xeon).", "relaxation of the lowest candidates by B3LYP-D4 in C-PCM water, in PySCF, 15 runs (36 atoms): 373 to 2,124 s each on 16 vCPUs (AMD EPYC, Intel Xeon).", "search by a learned potential (OrbMol-v2) plus a model of solvation, 5 runs (15 to 36 atoms): 144 to 3,497 s each on 16 vCPUs (AMD EPYC, Intel Xeon).", "vibrations by B3LYP-D4 in C-PCM water, in PySCF, 20 runs (36 atoms): 842 to 2,470 s each on 32 vCPUs (AMD EPYC, Intel Xeon).", "def2-TZVPD single points in PySCF, in four functionals in SMD water, and in ωB97M-V also in C-PCM and a vacuum, 26 runs (36 atoms): 585 to 2,219 s each on 16 vCPUs (AMD EPYC, Intel Xeon).", "relaxation of the lowest candidates by B3LYP-D4 in C-PCM water, in PySCF (15 atoms): 377 s on 8 vCPUs (Intel Xeon).", "vibrations by B3LYP-D4 in C-PCM water, in PySCF, 3 runs (15 to 21 atoms): 313 to 367 s each on 16 vCPUs (AMD EPYC, Intel Xeon).", "relaxation of the lowest candidates by B3LYP-D4 in C-PCM water, in PySCF, 5 runs (2 to 21 atoms): 12 to 281 s each on 4 vCPUs (AMD EPYC).", "def2-TZVPD single points in PySCF, in four functionals in SMD water, and in ωB97M-V also in C-PCM and a vacuum, 6 runs (2 to 21 atoms): 11 to 500 s each on 4 vCPUs (AMD EPYC).", "search by a learned potential (OrbMol-v2) plus a model of solvation, 3 runs (2 to 9 atoms): 11 to 205 s each on 4 vCPUs (AMD EPYC, Intel Xeon).", "vibrations by B3LYP-D4 in C-PCM water, in PySCF, 3 runs (2 to 9 atoms): 7 to 149 s each on 4 vCPUs (AMD EPYC)."]}